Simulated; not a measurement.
{"formula": "Nb12CuSn3", "space_group": "Pmmm", "property": "Bader charges", "method": {"name": "r²SCAN, with Bader's analysis of the density", "program": "our DFT code", "known_error": "In our tests on over 100 crystals, our DFT code's and VASP's mean charges of an element differed by 0.01 e in the median, and by about 0.3 e at most, in perchlorates, where our DFT code's match a calculation with all the electrons."}, "notes": ["Sites are numbered by element in the order of the structure's list, and are given only where an element's atoms differ by 0.05 e or more.", "A Bader charge is not an oxidation state: in a salt it's usually smaller, and in an alloy it also counts how the atoms share the space.", "Our own script averages the atoms' charges, and gives any maximum of the density on a bond between two like atoms of a non-metal or metalloid to those atoms.", "Electrons between the atoms, as in an electride, count as an atom's unless the density has a maximum there.", "The values leave out spin–orbit coupling."], "structure": {"cell": {"a": 5.246, "b": 5.262, "c": 10.523}, "sites": [["Nb", "2m", 0, 0.2598, 0], ["Nb", "2n", 0, 0.244, 0.5], ["Nb", "2s", 0.5, 0, 0.1172], ["Nb", "2s", 0.5, 0, 0.3707], ["Nb", "4x", 0.2519, 0.5, 0.2419], ["Cu", "1f", 0.5, 0.5, 0], ["Sn", "1h", 0.5, 0.5, 0.5], ["Sn", "2q", 0, 0, 0.2499]], "relaxed_in": "r²SCAN", "starting_structure": "a calculated one from the Alexandria database"}, "values": {"mean_charges_e": {"Nb": 0.32, "Cu": -0.89, "Sn": -0.99}, "charges_of_unlike_sites_e": {"Nb1": 0.3, "Nb2": 0.34, "Nb3": 0.27, "Nb4": 0.36, "Nb5": 0.33}, "mean_basin_volumes_Å3": {"Nb": 17.3, "Cu": 16.3, "Sn": 22.1}}, "ground_state": {"method": "r²SCAN", "program": "our DFT code", "energy_above_hull_meV_per_atom": 45, "magnetic_order": "none"}, "run_times": {"this_property": ["Our DFT code, r²SCAN single point with Bader charges (16 atoms, 294 k-points): 25 s on 16 vCPUs (Intel Xeon)."]}}